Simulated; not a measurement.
{"formula": "Cs5BiMo4O16", "space_group": "C2/c", "property": "point defect", "of": {"defect": "N on O's site", "site": ["O", "8f", 0.1893, 0.3658, 0.2648]}, "method": {"name": "r²SCAN supercell at one k-point, searched from several starting structures in PBEsol, corrected for its size, and set against HSE06's band edges", "program": "VASP 6.6.1, with our DFT code for the band edges and the permittivity, and pydefect 0.10.1 for the correction", "known_error": "Twenty-four acceptors' levels were 0.26 eV from measured ones on average, and mostly too deep; formation energies were 0.5 eV off for Schottky and Frenkel pairs, nearly all in halides, and a like calculation of neutral oxygen vacancies was 0.8 eV off."}, "notes": ["N₂ and O₂ are taken as no richer than at 1000 K and 1 bar, and all else is at 0 K.", "Its structure at a charge of +1 isn't described here, and may differ by bonds that are broken or made. Only the nearest neighbours are listed, so longer bonds may be left out. In such a compound of Bi and Mo, HSE06's gap may be too wide as well as too narrow, and the levels' depths err with it. The edges' error also passes into the formation energies of charged states, and of those with a shallow or localised carrier.", "The remaining notes are on the crystal's structure and ground state.", "With spin–orbit coupling a gap in r²SCAN is usually too narrow, so it needn't be nearer the real one than the gap without."], "caution": "Some of these results are doubtful; see the notes after them.", "structure": {"cell": {"a": 8.393, "b": 25.449, "c": 10.475, "beta": 109.98}, "sites": [["Cs", "4e", 0, 0.0606, 0.25], ["Cs", "8f", 0.1106, 0.4405, 0.9434], ["Cs", "8f", 0.121, 0.1879, 0.948], ["Bi", "4e", 0, 0.3043, 0.25], ["Mo", "8f", 0.2094, 0.3122, 0.6386], ["Mo", "8f", 0.2247, 0.0725, 0.6468], ["O", "8f", 0.0027, 0.0753, 0.5799], ["O", "8f", 0.0268, 0.31, 0.4829], ["O", "8f", 0.1084, 0.1792, 0.4024], ["O", "8f", 0.1918, 0.363, 0.7453], ["O", "8f", 0.1893, 0.3658, 0.2648], ["O", "8f", 0.1996, 0.4388, 0.4862], ["O", "8f", 0.2119, 0.4809, 0.2419], ["O", "8f", 0.2284, 0.2511, 0.727]], "relaxed_in": "r²SCAN", "starting_structure": "a calculated one from the Materials Project"}, "values": {"host_band_gap_eV": 4.87, "stable_charges": null, "transition_levels": [{"charges": "+2/+1", "above_valence_band_eV": null, "below_conduction_band_eV": null}, {"charges": "+1/0", "above_valence_band_eV": null, "below_conduction_band_eV": null}, {"charges": "0/-1", "above_valence_band_eV": 1.78, "below_conduction_band_eV": 3.09}], "formation_energy_with_fermi_level_at_valence_band_top_eV": {"+3": 0.51, "+2": 0.43, "+1": null, "0": 3.34, "-1": 5.12}, "formation_energy_with_fermi_level_in_mid_gap_eV": 2.68, "growth_for_these_energies": {"favours_the_defect": "most", "chemical_potentials_from_elements_at_0_K_eV": {"N": -1.03, "O": -2.48}, "in_equilibrium_with": ["elemental Bi", "N₂ gas at 1000 K and 1 bar", "solid Cs₂MoO₄ from the Materials Project", "solid MoO₂ from the Materials Project"]}, "unpaired_electrons": {"+2": 1, "+1": 0, "0": 1, "-1": 0}, "capture_of_a_carrier": {"charge_before": 0, "captures": "electron", "zero_phonon_line_eV": 3.09, "relaxation_energy_eV": 1.12, "mean_phonon_energy_meV": 53, "huang_rhys_factor": null, "classical_barrier_to_nonradiative_capture_eV": 0.87, "emission_peak_if_radiative_eV": 1.98, "emission_width_at_300_K_eV": 0.65}}, "ground_state": {"method": "r²SCAN", "program": "our DFT code", "energy_above_hull_meV_per_atom": 0, "magnetic_order": "none"}, "notes_on_the_results": {"notes": ["Charges from +3 to −1 were calculated, in a supercell of 104 atoms whose images lie 11.0 Å apart. There, at one mean-value k-point, away from Γ, VASP relaxed 18 defect structures with PBEsol, and then, with r²SCAN, the best at each charge that the defect held. A relaxation stops, often at its first step in the second functional, once it is predicted to gain under 4 meV more in the first or 8 meV in the second, and that gain is counted. One that runs out of steps may have up to 50 meV left. The size correction (after Kumagai and Oba) uses a static permittivity of 7.6 to 14.1 by axis. Of three sites it is on the one that is lowest at a charge of −1, by 0.70 and 0.71 eV in PBEsol. Its other charges were started only there, and on another site its levels may differ. Of the eight sites that O has, only three were calculated.", "Aligned by the mean electrostatic potential, HSE06's valence-band top lies 0.55 eV below r²SCAN's, and its conduction-band bottom 0.30 eV above r²SCAN's, whose gap is 4.03 eV with the supercell's settings. These values leave out spin–orbit coupling, which narrows the ground state's gap by 0.45 eV. Unless it is said below, a deep level stays put while those edges move, so its depth changes by that edge's shift.", "At a charge of −1, it has 1 Mo at 1.84 Å and 1 Bi at 2.11 Å, where O had 1 Mo at 1.84 Å and 1 Bi at 2.20 Å. At a charge of 0, with one unpaired electron and 66% of the atoms' spin on one N, it has 1 Mo at 1.92 Å and 1 Bi at 2.25 Å, where O had 1 Mo at 1.84 Å and 1 Bi at 2.20 Å. At a charge of +2, with one unpaired electron and 86% of the atoms' spin on one N and one O, it has 1 O at 1.34 Å and 1 Mo at 2.01 Å, where O had 1 Mo at 1.84 Å and 1 Bi at 2.20 Å (of which 1 Bi is now 2.53 Å away), and lies 0.4 Å off the site, and one O atom has moved 1.5 Å towards the defect's site.", "At a charge of +3 it or the atoms near it can rearrange, but the best such structure that was found misses being stable by 0.07 eV where it comes nearest: it has 1 O at 1.29 Å, where O had 1 Mo at 1.84 Å and 1 Bi at 2.20 Å (of which 1 Bi is now 2.74 Å away and 1 Mo is now 2.08 Å away), and lies 0.7 Å off the site, and 2 O atoms have moved 1.2 to 1.3 Å towards the defect's site.", "At a charge of 0 the defect can capture an electron from the conduction-band bottom, which frees 3.09 eV. The atoms then move, by 6.8 amu^½ Å in mass-weighted distance, and give 1.12 eV to phonons, so the emission peaks at 1.98 eV. Of that relaxation, 0.34 eV is the correction for the cell's size, mostly for the ions' polarisation beyond it. The motion and its forces are only those within the cell. By the forces that set off that motion, the phonons' mean energy is 53 meV, and so the Huang–Rhys factor is 21. That makes the band 0.57 eV wide at half its height in the cold, and 0.65 eV at 300 K. The two states' parabolas cross 0.87 eV up, which is the classical barrier to capture without light. Any error in HSE06's gap passes into these energies. Stiff modes rule the phonons' mean energy, and far softer ones the atoms' motion, so that Huang–Rhys factor can't be trusted. The electron is taken from its band's edge, though by this method it first traps itself in this crystal, by 0.87 eV, which would lower the zero-phonon line by as much. In our tests in GaN, this method's emission peaks were 0.15 to 0.9 eV too low.", "The closed shell at a charge of +1 came out unstable beside a stable open one, from whose structure it wasn't started. So a lower form or spin of it may have been missed, and its energy and levels aren't settled.", "These numbers aren't settled, and are only for information. The charges that came out stable are +2, 0 and −1. With the Fermi level at the valence-band top, the formation energy came out at 2.04 eV at a charge of +1. Counted from the valence-band top, the runs put the level (+2/0) at 1.46 eV.", "The remaining notes are on the crystal's structure and ground state.", "The ground state's band edges weren't searched for again with spin–orbit coupling, so its gap with that may be too wide.", "Without spin–orbit coupling, a wide gap in r²SCAN of an oxide of Bi is typically within about 10% of the measured edge of absorption."]}, "run_times": {"this_property": ["Our DFT code, r²SCAN single point (52 atoms, 10 k-points): 12 s on 16 vCPUs (AMD EPYC).", "Our DFT code, HSE06 single point with band energies (52 atoms, 6 k-points, bands at 1 k-point): 6.3 min on 32 vCPUs (Intel Xeon).", "Our DFT code, r²SCAN single point with band energies (52 atoms, 20 k-points, bands at 4 k-points): 53 s on 16 vCPUs (Intel Xeon).", "Our DFT code, r²SCAN DFPT Γ-point phonons, permittivity and Born charges with their ground state (52 atoms, 10 k-points, further k-points of its own for the field's response): 4.5 min on 16 vCPUs (AMD EPYC).", "pydefect, finite-size charge corrections, 21 runs: 2 to 4 s each on 4 vCPUs (AMD EPYC), summing to 58 s.", "Its runs, timed or not, include those on the perfect crystal, and any on an element, but not those behind its hull of competing phases."]}}